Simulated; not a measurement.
{"formula": "Ba2Pd(AsO4)2", "space_group": "C2/m", "property": "surface energy and band edges", "of": {"face": "(2 0 -1)", "termination": "Ba, with O at 0.66 Å beneath it as cut"}, "method": {"name": "r²SCAN on a slab, with HSE06 for the band edges that are marked so", "program": "dft", "known_error": "In our tests on ten faces, ionisation energies were on average 0.4 eV off in HSE06 and 0.8 in r²SCAN, and up to 1.1 and 1.7 too low (MgO), and seven faces' affinities 0.3 and 0.4 eV off on average, and up to 0.9 and 1.2; the surface energy is untested."}, "notes": ["The band edges are the crystal's own, and leave out the face's states in the gap.", "The cut breaks 13.9 Ba–O (2.61 to 2.93 Å) bonds per nm², for the two new faces together.", "The slab is bare and stoichiometric. A learned potential (PET-OMat) chose its cut and starting positions, from which r²SCAN relaxed it, with its middle held. A reconstruction may have been missed.", "The remaining notes are on the crystal's structure and ground state.", "In our tests on compounds of Rh, Ir, Pd, Pt or Au with oxygen or a halogen, the gap in r²SCAN was typically 30 to 50% narrower than HSE06's, which may itself be too wide."], "values": {"surface_energy_J_per_m2": 0.53, "ionisation_energy_eV": 4.55, "electron_affinity_eV": 2.55, "ionisation_energy_hse06_eV": 5.61, "electron_affinity_hse06_eV": 1.94, "gap_at_face_eV": 1.81, "filled_surface_states_above_valence_top_eV": 0.19, "tensile_surface_stress_averaged_over_directions_N_per_m": -0.4, "outer_atoms_move_out_from_slab_middle_A": {"Ba": -0.35}}, "structure": {"cell": {"a": 12.477, "b": 5.365, "c": 7.104, "beta": 106.21}, "sites": [["Ba", "4i", 0.3284, 0, 0.2849], ["Pd", "2a", 0, 0, 0], ["As", "4i", 0.3644, 0, 0.7946], ["O", "4i", 0.2336, 0, 0.6441], ["O", "4i", 0.4567, 0, 0.6657], ["O", "8j", 0.1268, 0.2488, 0.0512]], "relaxed_in": "r²SCAN", "starting_structure": "a calculated one, made by putting other elements into a structure from the Materials Project or the Crystallography Open Database and relaxing it with the learned potential PET-OMat", "slab": {"atoms": 39, "thickness_A": 15.9, "surface_cell": {"a": 5.36, "b": 8.48, "gamma": 71.5}}}, "ground_state": {"method": "r²SCAN", "program": "dft", "energy_above_hull_meV_per_atom": 13, "magnetic_order": "none"}, "run_times": {"this_property": ["The learned potential PET-OMat, first guess at the structure, which DFT may not use (13 atoms): 16 s on 4 vCPUs (AMD EPYC).", "The learned potential PET-OMat, screening and relaxations of candidate slabs, 3 runs (at most 128 atoms): from 63 s (1 face) to 9.8 min (14 faces) on 16 vCPUs, summing to 14 min.", "r²SCAN relaxation in a fixed cell, 6 runs (cell with vacuum): from 7 s (26 atoms, 9 k-points, 5 steps) to 32 s (39 atoms, 9 k-points, 7 steps) on 16 vCPUs, summing to 2.2 min.", "r²SCAN single point, 8 runs: from 17 s (13 atoms, 4×4×4 k-mesh) to 87 s (26 atoms, 16 k-points, cell with vacuum) on 4 vCPUs (Intel Xeon), summing to 5.4 min.", "r²SCAN single point, 4 runs (cell with vacuum): from 21 s (39 atoms, 8 k-points) to 67 s (65 atoms, 8 k-points) on 16 vCPUs (Intel Xeon), summing to 2.5 min.", "r²SCAN single point with band energies, 3 runs (cell with vacuum): from 19 s to 68 s (both of those: 39 atoms, 16 k-points, bands at 26 k-points) on 16 vCPUs, summing to 2.1 min.", "r²SCAN single point with band energies, 2 runs (13 atoms, bands at 1 k-point): 14 s (48 k-points) and 15 s (36 k-points) on 4 vCPUs (Intel Xeon).", "HSE06 single point, 4 runs: from 8 s (13 atoms, 48 k-points) to 73 s (39 atoms, 3 k-points, cell with vacuum) on 16 vCPUs, summing to 3.2 min.", "Together these used 6.9 vCPU-hours.", "These runs were for 3 cuts of its faces together."]}}